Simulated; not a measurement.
{"formula": "CaLa2Mg", "space_group": "Immm", "property": "Bader charges", "method": {"name": "r²SCAN, with Bader's analysis of the density", "program": "our DFT code", "known_error": "In our tests on over 100 crystals, our DFT code's and VASP's mean charges of an element differed by 0.01 e in the median, and by about 0.3 e at most, in perchlorates, where our DFT code's match a calculation with all the electrons."}, "notes": ["A Bader charge is not an oxidation state: in a salt it's usually smaller, and in an alloy it also counts how the atoms share the space.", "Our own script averages the atoms' charges, and gives any maximum of the density on a bond between two like atoms of a non-metal or metalloid to those atoms.", "Electrons between the atoms, as in an electride, count as an atom's unless the density has a maximum there."], "values": {"mean_charges_e": {"Ca": 1.2, "La": -0.14, "Mg": -0.91}, "mean_basin_volumes_Å3": {"Ca": 18.9, "La": 41.4, "Mg": 37.7}}, "structure": {"cell": {"a": 3.87, "b": 5.684, "c": 12.675}, "sites": [["Ca", "2a", 0, 0, 0], ["La", "4j", 0.5, 0, 0.2807], ["Mg", "2c", 0.5, 0.5, 0]], "relaxed_in": "r²SCAN", "starting_structure": "a calculated one from the Alexandria database"}, "ground_state": {"method": "r²SCAN", "program": "our DFT code", "energy_above_hull_meV_per_atom": 53, "magnetic_order": "none"}, "run_times": {"this_property": ["Our DFT code, r²SCAN single point with Bader charges (4 atoms, 1,536 k-points): 33 s on 4 vCPUs (Intel Xeon)."]}}